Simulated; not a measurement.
{"formula": "Ra2PoSe2", "space_group": "I4/mmm", "property": "spin–orbit splittings at the band edges", "method": {"name": "r²SCAN with spin–orbit coupling", "program": "dft", "known_error": "In our tests on 11 semiconductors with no atom heavier than tellurium, r²SCAN's split-off energies were typically 5% under the measured ones (in Carrier and Wei, arXiv:cond-mat/0403409), while its gaps are usually too narrow, and its spin splittings have had only one test against measurement (Sakano et al., arXiv:1205.3005)."}, "notes": ["The bands, and so the gap, were made self-consistent with spin–orbit coupling, with no atom moved.", "The crystal has an inversion, which with time reversal keeps every level twofold, so no band's spins are split.", "Coordinates of k are in the reciprocal axes of the conventional cell.", "The remaining notes are on the crystal's structure and ground state.", "Nearly all the compounds of Po and Ra from which the hull is built are copies of like elements' compounds, so a missing competing phase is likelier than usual.", "Without spin–orbit coupling, the gap in r²SCAN+rVV10 of a compound of Pb, Bi or Po can be far wider than the real one, as it is in PbTe and Bi₂Te₃.", "With spin–orbit coupling a gap in r²SCAN+rVV10 is usually too narrow, so it needn't be nearer the real one than the gap without."], "values": {"r²SCAN_gap_without_the_coupling_eV": 1.36, "r²SCAN_gap_with_the_coupling_eV": 1.16, "valence_top_at": "Γ", "conduction_bottom_at": "zone-boundary point k = (0, 0, 1)", "valence_spin_splitting_meV": 0, "valence_spin_splitting_coefficient_α_eV_Å": 0, "conduction_spin_splitting_meV": 0, "conduction_spin_splitting_coefficient_α_eV_Å": 0}, "structure": {"cell": {"a": 4.686, "c": 17.106}, "sites": [["Ra", "4e", 0, 0, 0.3648], ["Po", "2a", 0, 0, 0], ["Se", "4e", 0, 0, 0.1707]], "relaxed_in": "r²SCAN+rVV10", "starting_structure": "a guess, made by putting other elements into another crystal's structure, with its cell estimated from like compounds, by learned potentials and a fit to DFT's volumes"}, "ground_state": {"method": "r²SCAN+rVV10", "program": "dft", "energy_above_hull_meV_per_atom": 31, "magnetic_order": "none"}, "notes_on_the_results": {"notes": ["Without the coupling, neither edge is a threefold level that lies clear of the other bands, so no split-off energy is given."]}, "run_times": {"this_property": ["r²SCAN single point, 2 runs (5 atoms): 8 s (75 k-points) and 19 s (243 k-points) on 4 vCPUs (Intel Xeon).", "r²SCAN single point with band energies, 3 runs (5 atoms, 75 k-points): from 8 s (bands at 6 k-points) to 22 s (bands at 56 k-points) on 4 vCPUs (Intel Xeon), summing to 42 s.", "r²SCAN+SOC single point with band energies (5 atoms, 75 k-points, with a search for the band edges over many further k-points): 1.7 min on 16 vCPUs (Intel Xeon).", "Together these used 32 vCPU-minutes."]}}